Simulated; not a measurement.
{"formula": "Rb4NaMn3Br12", "space_group": "Im-3m", "property": "plasma frequency and Fermi velocity", "method": {"name": "r²SCAN+U+rVV10 (U = 1.7 eV on Mn)", "program": "The DFT code and BoltzTraP2 26.3.1", "known_error": "In our tests on 28 metals, its plasma frequencies missed the measured ones by 13% in the median and were mostly too high, most of all in the magnets Fe and FeSn, at 1.7 and 2.6 times the measured."}, "notes": ["BoltzTraP2 interpolated the bands from 47 irreducible k-points. The sums over the Fermi surface are at 300 K, without spin–orbit coupling. The plasma frequency is Drude's, unscreened. All electrons are taken to have one mean free path λ, which isn't calculated. Correlations that make electrons heavier are left out.", "These figures depend on the U, and this method can leave a real Mott insulator metallic.", "These are the figures of the magnetic order that is given, and can change much with that order.", "The remaining notes are on the crystal's structure and ground state.", "r²SCAN+U+rVV10 can choose the wrong magnetic order, or give one to a crystal that really has none."], "caution": "The crystal's structure or ground state is in some doubt; see the notes after the results.", "values": {"plasma_frequency_eV": 1.11, "rms_fermi_velocity_1e5_m_per_s": 2.4, "resistivity_times_mean_free_path_1e-16_ohm_m2": 101, "spin_polarisation_of_current_percent": 100}, "structure": {"cell": {"a": 10.686}, "sites": [["Rb", "8c", 0.25, 0.25, 0.25], ["Na", "2a", 0, 0, 0], ["Mn", "6b", 0, 0.5, 0.5], ["Br", "12d", 0.25, 0, 0.5], ["Br", "12e", 0.2624, 0, 0]], "relaxed_in": "r²SCAN+U+rVV10 (U = 1.7 eV on Mn)", "starting_structure": "a calculated one from the Alexandria database"}, "ground_state": {"method": "r²SCAN+U+rVV10", "program": "dft", "energy_above_hull_meV_per_atom": 27, "magnetic_order": "ferromagnetic"}, "notes_on_the_results": {"notes": ["The mean plasma frequency is 1.11 eV for the majority spin and 0.00 eV for the minority spin, which add in squares. In these sums the two spins have 0.25 and 0.00 states per eV and atom. With one relaxation time, the current's spin polarisation is 100%, in favour of the majority spin.", "The remaining notes are on the crystal's structure and ground state.", "The ground state's Fermi level lies about 0.2 eV below a gap of about 3.0 eV, with 1 hole between them for every 20 atoms. A functional without exact exchange, or a high symmetry, can spread out a carrier that the real crystal traps.", "The crystal comes out as a metal with its U, which suits insulators: a U favours moments, and an order of charges or orbitals that would open a gap can be missed."]}, "run_times": {"this_property": ["r²SCAN+U+rVV10 single point with band energies, 5 runs (20 atoms, 256 k-points, spin-polarised): from 11 s (bands at 10 k-points) to 3.7 min (bands at 320 k-points) on 16 vCPUs, summing to 8.3 min.", "BoltzTraP2, band interpolation and Boltzmann transport, 3 runs (20 atoms): from 2 s (3 bands, 10 irreducible k-points) to 3 s (3 bands, 20 irreducible k-points) on 4 vCPUs (AMD EPYC), summing to 7 s.", "Together these used 2.2 vCPU-hours."]}}